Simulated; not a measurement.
{"formula": "BaPb3Ti4O12", "space_group": "Pmm2", "property": "refractive index and optical absorption", "method": {"name": "r²SCAN by independent particles, moved to HSE06's gap, without excitons, local fields, phonons or spin–orbit coupling", "program": "dft", "known_error": "In our tests on 54 crystals with direct gaps over 1.2 eV, it missed the refractive index measured below the gap by 3% on average, while Abbe numbers were about a quarter too high, and absorption near the edge was often only half the measured."}, "notes": ["If p, d or f levels of Pb form a band edge, spin–orbit coupling mixes them, which can brighten a weak or forbidden transition, though not one that parity forbids, and can shrink the spread between polarisations.", "The onsets share the error of HSE06's gap. In our tests on 25 oxides of early transition metals to which it gave 2 to 4 eV, HSE06 missed the measured gap, mostly an edge of absorption, by 0.4 eV on average, and was usually too wide.", "Coordinates of k are in the reciprocal axes of the conventional cell.", "The remaining notes are on the crystal's structure and ground state.", "The gap in r²SCAN is typically 20 to 30% too narrow, by our tests."], "structure": {"cell": {"a": 3.892, "b": 15.553, "c": 4.315}, "sites": [["Ba", "1a", 0, 0, 0.0031], ["Pb", "1b", 0, 0.5, 0.0737], ["Pb", "2g", 0, 0.252, 0.0759], ["Ti", "2h", 0.5, 0.1264, 0.5241], ["Ti", "2h", 0.5, 0.3756, 0.5282], ["O", "1c", 0.5, 0, 0.4686], ["O", "1d", 0.5, 0.5, 0.4341], ["O", "2g", 0, 0.1274, 0.4477], ["O", "2g", 0, 0.3759, 0.4362], ["O", "2h", 0.5, 0.126, 0.9339], ["O", "2h", 0.5, 0.2516, 0.433], ["O", "2h", 0.5, 0.3756, 0.9336]], "relaxed_in": "r²SCAN", "starting_structure": "a guess, made by putting other elements into another crystal's structure, and relaxing or resizing it with learned potentials"}, "values": {"refractive_index_at_long_wavelengths": 2.34, "electronic_permittivity": 5.48, "refractive_index_at_589_nm": 2.43, "refractive_index_at_589_nm_by_polarisation": {"along a": 2.43, "along b": 2.43, "along c": 2.42}, "birefringence_at_long_wavelengths": 0.005, "birefringence_at_589_nm": 0.019, "abbe_number": 21, "onset_of_direct_absorption_at_1_per_μm_eV": 3.87, "onset_above_band_gap_eV": 0.75, "onset_of_direct_absorption_at_10_per_μm_eV": 4.35, "direct_absorption_at_589_nm_per_μm": 0, "efficiency_of_an_ideal_solar_cell_0.5_μm_thick_by_direct_absorption_percent": 0.2}, "ground_state": {"method": "r²SCAN", "program": "dft", "energy_above_hull_meV_per_atom": 4, "magnetic_order": "none"}, "notes_on_the_results": {"notes": ["Every transition is moved up by 0.92 eV, which makes the least direct gap 3.35 eV, as in HSE06. The band gap in HSE06 is 3.13 eV, and without phonons nothing is absorbed between the two. The calculated cell is nearly 4 copies of a smaller one, whose bands it folds together, so the least direct gap here may be an indirect gap of that smaller cell.", "The transition across r²SCAN's least direct gap, at a point near k = (0, 0.19, 0) in this cell's folded zone, is forbidden or nearly so: its Kane energy 2|p|²/m is under 0.01 eV. The first transition at that point whose mean Kane energy is 1 eV or more lies 1.10 eV higher.", "Direct absorption that is under 1 per μm, but can still matter in a thick piece, begins at the least direct gap of 3.35 eV.", "Some polarisation reaches 1 per μm at 3.81 eV, and at 4.24 eV all of them do, a spread of 0.43 eV. By axis, it is first reached at 3.81 eV along a, 3.86 eV along b and 4.24 eV along c. In between, the strongest absorption falls back to 1.5 per μm, at 3.95 eV.", "Up to 10 eV, the mean ε₂, smoothed by 0.1 eV, has peaks of 8.8 at 5.9 eV and 8.9 at 8.1 eV.", "Sunlight (AM1.5G) offers 1.3 mA/cm² above the band gap of 3.13 eV, of which a film 500 nm thick on a mirror, with no reflection at its front, absorbs 0.1 by direct transitions. With only the radiative loss of a perfect absorber with that gap, a film's efficiency would be 0.2%."]}, "run_times": {"this_property": ["HSE06 single point with band energies (20 atoms, 36 k-points, bands at 6 k-points): 68 s on 16 vCPUs (Intel Xeon).", "r²SCAN single point with independent-particle optics (20 atoms, 64 k-points, 16-point k-mesh for the optics, 169 bands, k·p interpolation between the k-points): 2.2 min on 4 vCPUs (Intel Xeon).", "r²SCAN single point with independent-particle optics (20 atoms, 64 k-points, 1 k-point for the optics, 54 empty bands): 70 s on 4 vCPUs (Intel Xeon).", "Together these used 32 vCPU-minutes."]}}